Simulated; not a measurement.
{"formula": "K2Cr2SiSe6", "space_group": "C2/m", "property": "refractive index and optical absorption", "method": {"name": "r²SCAN+rVV10 by independent particles, moved to HSE06's gap, without excitons, local fields, phonons or spin–orbit coupling", "program": "dft", "known_error": "We have no test on magnets, and in our tests on 54 other crystals with direct gaps over 1.2 eV, it missed the refractive index measured below the gap by 3% on average."}, "notes": ["In a magnet one shift for all transitions is crude, and those within an ion's own shell, which colour many such crystals, are missing. Its magnetic order, with its orbitals, has less symmetry than the given structure, and so adds to any difference between polarisations. Domains, or warmth, would average that part out.", "HSE06 can open a false gap in a magnetic chalcogenide, pnictide or intermetallic compound of V, Cr, Fe, Co or Ni that is really a metal, or make a real gap far too wide: in one of our tests three times the measured one.", "The onsets share the error of HSE06's gap. In our tests on 44 magnetic insulators of 3d metals, HSE06 missed the measured gap, mostly an edge of absorption, by 0.7 eV on average, and was usually too wide.", "The remaining notes are on the crystal's structure and ground state.", "Without a U, the gap in r²SCAN+rVV10 of a compound with moments on an open d shell can be several times too narrow.", "r²SCAN+rVV10 can choose the wrong magnetic order, or give one to a crystal that really has none."], "caution": "The crystal's structure or ground state is in some doubt; see the notes after the results.", "values": {"refractive_index_at_long_wavelengths": 2.65, "electronic_permittivity": 7.05, "refractive_index_at_589_nm": 3.1, "refractive_index_at_589_nm_by_polarisation": {"perpendicular to the ab plane": 2.62, "at 17° from a": 3.29, "at 17° from b": 3.34}, "birefringence_at_long_wavelengths": 0.362, "birefringence_at_589_nm": 0.721, "abbe_number": null, "onset_of_direct_absorption_at_1_per_μm_eV": 2.25, "onset_above_band_gap_eV": 0.25, "onset_of_direct_absorption_at_10_per_μm_eV": 2.38, "direct_absorption_at_589_nm_per_μm": 0, "efficiency_of_an_ideal_solar_cell_0.5_μm_thick_by_direct_absorption_percent": 15.3}, "structure": {"cell": {"a": 6.328, "b": 11.041, "c": 7.97, "beta": 106.43}, "sites": [["K", "4g", 0, 0.1698, 0], ["Cr", "4h", 0, 0.3315, 0.5], ["Si", "2c", 0, 0, 0.5], ["Se", "4i", 0.263, 0, 0.3232], ["Se", "8j", 0.2267, 0.1608, 0.6799]], "relaxed_in": "r²SCAN+rVV10", "starting_structure": "a calculated one from the Alexandria database"}, "ground_state": {"method": "r²SCAN+rVV10", "program": "dft", "energy_above_hull_meV_per_atom": 47, "magnetic_order": "antiferromagnetic"}, "notes_on_the_results": {"notes": ["Every transition is moved up by 0.49 eV, which makes the least direct gap 2.20 eV, as in HSE06. The band gap in HSE06 is 2.01 eV, and without phonons nothing is absorbed between the two.", "The transition across r²SCAN+rVV10's least direct gap is forbidden or nearly so: its Kane energy 2|p|²/m is under 0.01 eV. The first transition at that point whose mean Kane energy is 1 eV or more lies 0.22 eV higher.", "Some polarisation reaches 1 per μm at 2.24 eV, and at 2.48 eV all of them do, a spread of 0.24 eV. The first polarisation lies at 16° from b and the last nearly perpendicular to the ab plane, 79° apart.", "Up to 9 eV, the mean ε₂, smoothed by 0.1 eV, has peaks of 7.8 at 3.2 eV, 7.9 at 4.6 eV and 8.4 at 6.7 eV.", "The mean index rises by 0.3355 from 656 to 486 nm, for an Abbe number of 6.3, which doesn't count, since the crystal absorbs at or near those wavelengths.", "Sunlight (AM1.5G) offers 14.4 mA/cm² above the band gap of 2.01 eV, of which a film 500 nm thick on a mirror, with no reflection at its front, absorbs 9.8 by direct transitions. With only the radiative loss of a perfect absorber with that gap, a film's efficiency would be 15.3%.", "The remaining notes are on the crystal's structure and ground state.", "In its magnetic order, a distortion strains the crystal by up to 0.4% and shifts atoms by up to 0.02 Å, which is averaged out in the structure that is given."]}, "run_times": {"this_property": ["HSE06 single point with band energies (22 atoms, 18 k-points, bands at 8 k-points, spin-polarised): 1.9 min on 32 vCPUs (Intel Xeon).", "PBEsol+U single point (22 atoms, 6 k-points, spin-polarised): 15 s on 4 vCPUs (Intel Xeon).", "HSE06 single point (22 atoms, 18 k-points, spin-polarised): 66 s on 32 vCPUs (Intel Xeon).", "r²SCAN+rVV10 single point with independent-particle optics (22 atoms, 90 k-points, 264 bands, k·p interpolation between the k-points, spin-polarised): 4.0 min on 16 vCPUs (Intel Xeon).", "r²SCAN+rVV10 single point with independent-particle optics (22 atoms, 90 k-points, 1 k-point for the optics, 58 empty bands, spin-polarised): 93 s on 16 vCPUs (Intel Xeon).", "Together these used 3.1 vCPU-hours."]}}